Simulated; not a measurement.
{"formula": "NpCl3", "space_group": "P6_3/m", "property": "dielectric response", "method": {"name": "r²SCAN+rVV10 finite displacements for the vibrations and the Born charges, by forces and Berry phases, and HSE06 perturbation theory for the electronic permittivity, at 0 K, in its magnetic order and averaged over that order's domains", "program": "dft", "known_error": "In our tests of this method on magnetic insulators in which HSE06 gave a value, most of them with a U, the electronic permittivity was typically 5% from the measured one (12 crystals, whose mean errors reached 10%), and the static one typically 7% (15, many measured at room temperature, whose mean errors reached 21%)."}, "notes": ["The indices and the reflectance, at normal incidence, hold well below the gap and above the vibrations, and the polarisability is by Clausius and Mossotti's relation. A single permittivity is a mean over directions, and the single index and the reflectance follow from the mean electronic permittivity. The principal indices are listed lowest first, and the birefringence is their spread.", "Tensors have x along a and y in the plane of a and b, and a Born tensor is that of the atom at its site's listed position, with a row for each direction of the field.", "The listed frequencies are harmonic, at Γ and transverse, with each degenerate set given once. Stability away from Γ wasn't calculated.", "The values leave out spin–orbit coupling.", "The remaining notes are on the crystal's structure and ground state.", "A partly filled 5f shell has several states in r²SCAN, and a calculation can end in one that is up to 0.1 eV per atom above the lowest, with another gap and another ranking of the magnetic orders.", "The ground state's moments on neptunium are the spins alone, without the orbital moments that spin–orbit coupling brings. The real moments on neptunium, and their order, may be quite different, or they may vanish.", "r²SCAN puts the filled 5f levels of neptunium too high and the empty ones too low, so the real gap may be much wider than r²SCAN's, as it was by 1.5 to 2 eV in our tests of three dioxides.", "With spin–orbit coupling a gap in r²SCAN+rVV10 is usually too narrow, so it needn't be nearer the real one than the gap without.", "r²SCAN+rVV10 can choose the wrong magnetic order, or give one to a crystal that really has none."], "caution": "Some of these results are doubtful; see the notes after them.", "structure": {"cell": {"a": 7.391, "c": 4.268}, "sites": [["Np", "2c", "1/3", "2/3", 0.25], ["Cl", "6h", 0.386, 0.0849, 0.25]], "relaxed_in": "r²SCAN+rVV10", "starting_structure": "a measured one from the Crystallography Open Database"}, "values": {"static_permittivity": 9.31, "electronic_permittivity": 3.9, "ionic_permittivity": 5.41, "refractive_index": 1.97, "principal_refractive_indices": [1.956, 1.956, 2.009], "birefringence": 0.053, "reflectance_below_the_gap": 0.107, "electronic_polarisability_Å3_per_formula_unit": 11.8, "static_permittivity_tensor": [[8.83, 0, 0], [0, 8.83, 0], [0, 0, 10.3]], "electronic_permittivity_tensor": [[3.83, 0, 0], [0, 3.83, 0], [0, 0, 4.04]], "born_charges_e": [{"site": "Np", "mean": 4.1, "tensor": [[3.92, 0.02, 0], [-0.02, 3.92, 0], [0, 0, 4.45]]}, {"site": "Cl", "mean": -1.37, "tensor": [[-0.73, -0.02, 0], [0, -1.89, 0], [0, 0, -1.48]]}], "infrared_active_frequencies_cm-1": [146, 148, 203], "permittivity_that_each_adds": [2.07, 3.11, 0.23], "other_optical_frequencies_cm-1": [70, 87, 127, 170, 174, 185, 193, 216, 220, 221, 264], "highest_polar_longitudinal_frequency_cm-1": 238}, "ground_state": {"method": "r²SCAN+rVV10", "program": "dft", "energy_above_hull_meV_per_atom": 0, "magnetic_order": "antiferromagnetic"}, "notes_on_the_results": {"notes": ["Perturbation theory here doesn't take r²SCAN with spin, so the electronic permittivity is HSE06's, on the same structure. The field's k-mesh was a little too coarse. So HSE06's response is corrected by half of the change that PBEsol+U shows from that mesh to a converged one, since HSE06's electronic permittivity changed by about that share in our tests. Uncorrected, the mean electronic permittivity is 3.89.", "Of the 5.41 that the ions add to the mean permittivity, 3.11 comes from the vibration at 148 cm⁻¹ (kinetic energy 70% Cl and 30% Np) and 2.07 from that at 146 cm⁻¹ (69% Cl and 31% Np). The polar vibrations' mean frequency, weighted by what each adds and taken over inverse squares, is 148 cm⁻¹.", "The lowest optical vibration's kinetic energy is 97% Np, and the highest one's 100% Cl.", "The structure's symmetry forbids piezoelectricity.", "For comparison, the crystal was relaxed again and calculated wholly in PBEsol, with a U of 4 eV on Np, without dispersion forces. Its volume there is 0.6% smaller. Its gap on the k-mesh is then 3.64 eV. That gives a mean electronic permittivity of 4.19 and a static one of 8.95, with the lowest vibration at 70 cm⁻¹. That relaxation, and any run in PBEsol with phonons or Berry phases, count in this record's times, but not in its values.", "The remaining notes are on the crystal's structure and ground state.", "In its magnetic order, a distortion shifts atoms by up to 0.03 Å, which is averaged out in the structure that is given."]}, "run_times": {"this_property": ["r²SCAN+rVV10 finite-difference Γ-point phonons with their ground state (16 atoms, 4×4×4 k-mesh, spin-polarised): 30 min on 16 vCPUs (AMD EPYC).", "r²SCAN+rVV10 single point with Berry-phase polarisation, 9 runs (16 atoms, 4×4×4 k-mesh, spin-polarised): 64 s to 4.5 min each on 16 vCPUs (AMD EPYC), summing to 29 min.", "HSE06 single point (16 atoms, 12 k-points, spin-polarised): 4.3 min on 16 vCPUs (Intel Xeon).", "HSE06 DFPT permittivity and Born charges with their ground state (16 atoms, 12 k-points, spin-polarised): 39 min on 32 vCPUs (AMD EPYC).", "PBEsol+U single point, 6 runs (16 atoms, spin-polarised): from 11 s (18 k-points, light settings) to 43 s (3×3×3 k-mesh) on 4 vCPUs (AMD EPYC), summing to 1.9 min.", "PBEsol+U single point, 3 runs (16 atoms, spin-polarised): from 15 s (5×5×5 k-mesh) to 31 s (3×3×3 k-mesh) on 16 vCPUs, summing to 74 s.", "PBEsol+U search for the lowest filling of the orbitals, 3 runs (16 atoms, 9 k-points, spin-polarised, light settings): 7 to 80 s each on 4 vCPUs (AMD EPYC), summing to 96 s.", "PBEsol+U single point with band energies, 4 runs (16 atoms, 5×5×5 k-mesh, spin-polarised): from 19 s (bands at 31 k-points) to 27 s (bands at 48 k-points) on 16 vCPUs (AMD EPYC), summing to 93 s.", "PBEsol+U DFPT permittivity and Born charges with their ground state, 2 runs (16 atoms, spin-polarised): 88 s (12 k-points) and 2.8 min (3×3×3 k-mesh, 4×4×4 k-mesh for the field's response in a reduced basis) on 16 vCPUs (AMD EPYC).", "PBEsol+U relaxation (16 atoms, 3×3×3 k-mesh, spin-polarised, 6 steps): 31 s on 16 vCPUs (AMD EPYC).", "PBEsol+U DFPT Γ-point phonons, permittivity and Born charges with their ground state (16 atoms, 3×3×3 k-mesh, 4×4×4 k-mesh for the field's response in a reduced basis, spin-polarised): 12 min on 16 vCPUs (AMD EPYC).", "Together these used 43 vCPU-hours."]}}